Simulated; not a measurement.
{"property": "migration barrier, by several methods", "host": "HfSiO4", "host_structure": "zircon-type", "defect": "interstitial N", "charge": 3, "unpaired_electrons": 0, "definition": "The highest point of the lowest path that was found on which the guest can travel without end in at least one direction, counted from the defect's lowest form (a form is a relaxed local minimum), at a fixed charge and spin. As for diffusion in equilibrium, the path needn't pass through that form, though a guest that starts there has to get out of it first. The guest may take a host atom's site while that atom stays beside it (within 3.3 Å for the lowest form, unless the path has a lower one, and about 4.7 Å on the way, or 0.3 Å more in the larger cell). It leaves out the energy to form the defect, and any trapping at others. That path is r²SCAN's, for travel in all three dimensions. A rough first look in r²SCAN tried the charges +3, +1, −1 and −3. This one was taken as the lowest of those over part of the gap. It needn't be the stable one at a given Fermi level.", "in_every_method": "The structures are r²SCAN's, in fixed supercells on the host's r²SCAN lattice, and the other methods' values are at those. A method shares the doubts of those that it builds on. There is no zero-point, thermal or spin–orbit term, and the two functionals have no added dispersion term. The values are for supercells with no spin polarisation, and a state with opposite moments on two parts of the defect can be lower. A charged cell has a uniform background, and no correction, which would nearly cancel in a barrier.", "check_against_measurements": "The only measured barriers of interstitials in oxides were of H, Li and He in TiO₂, SnO₂ and In₂O₃. The methods agreed far better with each other than with those. The search can miss a lower form or path, which no later method would mend, and a measured barrier can include trapping or be along a harder direction.", "methods": [{"method": "r²SCAN", "program": "dft", "how": "Plane-wave PAW DFT, on the host's r²SCAN lattice, with the supercell fixed and all atoms free. Forms were relaxed from many starts and joined by climbing-image elastic bands, in r²SCAN at 420 eV, in 96 sites with one mean-value k-point. The search then went on from its low forms and hops in 324 sites with the Γ point. In all it took 101 relaxations and 95 bands in r²SCAN. r²SCAN's barrier is from single points on the deciding structures, at 520 eV with one mean-value k-point. Those runs were made earlier, and aren't among the times below.", "known_error": "It missed 5 measured barriers in oxides by 0.42 eV on average (at worst 1.16 too low).", "barrier_eV": 2.48}, {"method": "HSE06", "program": "dft", "how": "r²SCAN's value, plus the change from r²SCAN to HSE06 in self-consistent single points, in 96 sites at 520 eV with one mean-value k-point.", "known_error": "It missed 5 measured barriers in oxides by 0.44 eV on average (at worst 1.17 too low).", "barrier_eV": 2.72}, {"method": "RPA+ on r²SCAN's orbitals", "program": "dft", "how": "r²SCAN's value, plus the change from r²SCAN to exact exchange with random-phase correlation and a local short-range correction, evaluated once on r²SCAN's orbitals. That is for the whole cell of 96 sites at 500 eV, without the cores' correlation, at the one k-point (½, ½, 0).", "known_error": "It missed 5 measured barriers in oxides by 0.47 eV on average (at worst 1.16 too low). Another k-point moved its change by up to 0.24 eV in a test with a small gap, and by 0.03 or less in four others.", "barrier_eV": 2.56, "each_run_with_its_scf": ["25.6 minutes on 32 vCPUs, with 26 GiB", "31.1 minutes on 32 vCPUs, with 26 GiB"]}, {"method": "RPA+ on HSE06's orbitals", "program": "dft", "how": "HSE06's value, plus the change from HSE06 to exact exchange with random-phase correlation and a local short-range correction, evaluated once on HSE06's orbitals. That is for the whole cell of 96 sites at 500 eV, without the cores' correlation, at the one k-point (½, ½, 0).", "known_error": "It missed 5 measured barriers in oxides by 0.47 eV on average (at worst 1.16 too low). Other k-points moved its change by up to 0.05 eV in five hops in Si and Ge.", "barrier_eV": 2.57, "each_run_with_its_scf": ["39.0 minutes on 32 vCPUs, with 40 GiB", "37.9 minutes on 32 vCPUs, with 40 GiB"]}, {"method": "CCSD(T) embedded in RPA+", "program": "dft", "how": "The value in RPA+ on HSE06's orbitals, plus the change when coupled cluster with singles, doubles and perturbative triples replaces it for 58 electrons on and around 1 N, 7 O and 1 Si, in the same cell and at the same k-point. It keeps about 8 to 11 virtual natural orbitals for each occupied one, with an MP2 correction for more. The rest of the crystal stays in RPA+.", "known_error": "It missed 5 measured barriers in oxides by 0.46 eV on average (at worst 1.13 too low). A larger region or more virtual orbitals moved it by up to 0.03 eV in five simple closed-shell hops.", "barrier_eV": 2.56, "each_run_with_its_scf_and_rpa": ["88.1 minutes on 32 vCPUs, with 40 GiB", "85.7 minutes on 32 vCPUs, with 40 GiB"]}], "warnings_in_those_runs": {"correlation_precision": "With these settings, the correlated method runs partly below double precision."}, "structures": {"about": "r²SCAN's places in the smaller cell, in Å, of the atoms near the change, at the minimum and then at the saddle, where like atoms are paired by nearness. The saddle needn't lie beside the minimum, so the arrows needn't show a single hop, and an atom's periodic image may be nearer to the guest than the place that is shown. A star marks CCSD(T)'s region.", "unit_cell_ang": [[6.582, 0.0, 0.0], [0.0, 6.582, 0.0], [0.0, 0.0, 5.971]], "supercell_ang": [[-6.582, 6.582, 5.971], [6.582, -6.582, 5.971], [6.582, 6.582, -5.971]], "atoms": ["N* 0.00 0.00 0.00 → -0.67 -0.57 -0.04", "O* -0.65 0.98 0.44 → -0.71 1.58 0.86", "Si* 1.83 2.46 -0.30 → 0.56 1.86 -0.03", "O* 0.16 -0.07 -1.25 → 0.09 -0.31 -0.94", "O* -0.75 -2.30 0.14 → -0.69 -2.04 0.14", "O* 0.74 2.43 -1.45 → 0.54 2.33 -1.51", "O* 1.83 1.37 0.86 → 1.75 1.23 0.78", "O* 1.75 4.05 0.23 → 1.69 4.27 0.11", "O* 3.42 2.39 -0.83 → 3.79 2.35 -0.72", "Hf -2.87 1.12 1.16 → -2.82 1.17 1.22", "O -2.80 -0.10 -0.73 → -2.74 -0.10 -0.73", "Hf 0.56 1.13 2.77 → 0.52 1.19 2.77", "Si 0.49 -2.11 1.19 → 0.67 -2.16 1.27", "O -1.54 1.13 3.01 → -1.58 1.10 3.11", "O 0.51 -0.92 2.31 → 0.56 -0.87 2.21", "O 0.34 3.17 2.26 → 0.55 3.27 2.30", "O -2.76 -0.95 1.60 → -2.79 -0.94 1.59", "O 1.69 -2.12 0.08 → 1.71 -2.20 0.06", "O -2.80 2.33 -0.70 → -2.79 2.34 -0.72", "O -2.76 3.19 1.61 → -2.84 3.23 1.61", "O -1.58 -2.17 -2.21 → -1.54 -2.18 -2.18", "Hf -2.81 -2.18 -0.30 → -2.94 -2.22 -0.30", "O -0.67 4.45 0.04 → -0.70 4.39 0.11", "Si 3.76 1.04 -1.83 → 3.77 1.13 -1.79", "Si 0.41 4.40 1.23 → 0.50 4.47 1.20", "Hf 0.49 -2.26 -1.79 → 0.58 -2.35 -1.91", "O 3.90 3.20 1.56 → 3.84 3.21 1.62", "O 2.56 4.54 -2.17 → 2.58 4.43 -2.22", "Hf 0.42 4.52 -1.93 → 0.50 4.49 -1.84", "Hf 3.90 1.06 1.34 → 3.85 1.14 1.20", "Hf 3.95 4.58 -0.30 → 3.81 4.42 -0.29", "O 2.53 0.95 -2.84 → 2.52 1.08 -2.84", "Si -2.78 1.14 -1.80 → -2.76 1.15 -1.81", "O 3.83 -0.03 -0.64 → 3.78 -0.08 -0.71"]}, "run_times": ["r²SCAN single point, in the DFT code, 2 runs (97 atoms): 12 s each on 16 vCPUs (AMD EPYC).", "HSE06 single point, in the DFT code, 2 runs (97 atoms): 65 to 77 s each on 16 vCPUs (AMD EPYC).", "RPA+ single point on r²SCAN's orbitals, in the DFT code, 2 runs (97 atoms): 1,537 to 1,870 s each on 32 vCPUs (AMD EPYC).", "RPA+ single point on HSE06's orbitals, in the DFT code, 2 runs (97 atoms): 2,274 to 2,339 s each on 32 vCPUs (AMD EPYC).", "CCSD(T) within RPA+ single point on HSE06's orbitals, in the DFT code, 2 runs (97 atoms): 5,145 to 5,286 s each on 32 vCPUs (AMD EPYC)."]}